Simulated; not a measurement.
{"molecule": "TiMeF3", "what": "How trifluoro(methyl)titanium ionises, takes up an electron and breaks into ions, in the gas", "formula": "CH3F3Ti", "ligands": {"Me": "methyl"}, "about": "Each species is calculated as one molecule in vacuum, in its lowest form found. Molecules are chosen to fill series, and some have never been made.", "series": ["The ions of MMeF3, in the gas", "The ions of TiF3X, in the gas", "The ions of TiMe₄₋ₙFₙ, in the gas", "The ions of TiMeFₙ, in the gas", "Ions by the loss of Me from MMeF3, in the gas", "Ions by the loss of X from TiF3X, in the gas", "Ions by the loss of Me from TiMeFₙ, in the gas", "Ions by the loss of F from MMeF3, in the gas", "Ions by the loss of F from TiF3X, in the gas", "Ions by the loss of F from TiMeFₙ, in the gas"], "method": {"program": "PySCF 2.15.1, with density fitting. Our own code converges most of its orbitals, by direct minimisation, moves the atoms, and does some of its sums in a faster order.", "structures": "Relaxed in ωB97X-D3(BJ) and def2-TZVP (def2-SVP on C and H past 12 atoms), with core potentials beyond Kr, and with diffuse s and p functions for an anion. Differences of its forces gave the harmonic vibrations. Hirshfeld's charges and spins rest on spherical, spin-restricted Hartree–Fock atoms in their ground configurations, with fractional fillings.", "search": "A neutral's shapes, conformers and spins were searched with the learned potential OrbMol-v2, and then with DFT. Each ion was relaxed in its likely spins, first in def2-SVP, from the neutral's structure, from forms that the potential proposed and, with up to 8 atoms, from stretched and bent ones. It's the lowest form that any start reached, even if its bonds changed. Other isomers weren't searched for, and may lie lower.", "energies": "Differences of single points on those structures, with all electrons and scalar relativity (X2C), in x2c-TZVPPall with diffuse s, p and d functions (on H, x2c-TZVPall with a diffuse s). Each electronic state is the lowest found in ωB97X-D3(BJ), and the other methods start from it. Open shells are unrestricted, and so is a singlet where that was found to lower it. The main method is ωB97M-V, whose VV10 term is added after convergence, and B2GP-PLYP is a double hybrid. Each species has the spin that is lowest in ωB97M-V, unless all three other functionals put another lower. PBE0, and r²SCAN more so, tend to spread a hole or an extra electron too widely, which makes such ions too stable. An anion counts only if it holds its electron, in ωB97M-V and at its own structure, since the energy of one that doesn't depends on the basis.", "CCSD(T)": "On BHandHLYP's determinant of the same state, in x2c-QZVPPall with diffuse s to f functions (on H, x2c-TZVPPall with diffuse s and p). The empty orbitals are cut to the natural ones with fillings over about 10⁻⁴, and MP2 adds the rest. The valence is correlated, with the outer core of groups 1 to 12 and the filled d shell of groups 13 and 14. It isn't extrapolated to a complete basis.", "shared_terms": "Every method's value includes the same spin–orbit shift, from two-component X2C with Boettger's screening, in a split-valence basis, with 30% exact and 70% non-collinear Slater exchange, whose spin part is scaled where a transition metal's spin would otherwise change. In tests that scaling itself lowered a state by up to 0.14 eV (2% of an ionisation energy), and which states had it isn't recorded. The shift can also miss much of a degenerate level's lowering, which matters most in small radicals of heavy metals. Adiabatic values and thresholds are for 0 K, with the same unscaled zero-point energies. Vertical ones have none. An affinity is positive where the anion lies below the neutral.", "neutrals_whose_search_was_refined_in_PBE0-D3(BJ)_in_dft": ["TiF3", "CH3"]}, "checks_against_measurements": ["On 24 measured vertical ionisation energies of transition metals' compounds (d⁰ and d¹⁰ halides and oxides, metallocenes and two carbonyls), ωB97M-V is off by a mean of 0.22 eV (2.3%), which passes the limit of 5% that was set beforehand, as do its trends. It had no case like this one, so this counts as unchecked.", "On 23 measured adiabatic ionisation energies of transition metals' compounds (small oxides, carbonyls, Cp compounds and three monofluorides), ωB97M-V is off by a mean of 0.22 eV (2.9%), which passes the limit of 5% that was set beforehand, as do its trends. It had no case like this one, so this counts as unchecked.", "On 36 measured adiabatic electron affinities of transition metals' compounds (mostly oxides and carbonyls, with only two halides), ωB97M-V is off by a mean of 0.20 eV (9.8%), which passes the limit of 12% that was set beforehand, as do its trends. It had no case like this one, so this counts as unchecked.", "On 14 measured vertical detachment energies (two thirds of them of metal halides' closed-shell anions), ωB97M-V is off by a mean of 0.13 eV (2.7%), but that is too few to judge. It gave no value for 1 more. Its mean signed error is -2.0%, and its largest is 0.22 eV. Its differences between related molecules are 17% off, and 5 of the 5 that are clearly not zero have the right sign. The other methods' mean errors are PBE0-D3(BJ) 11.1% on 14, r²SCAN-D4 15.0% on 14, B2GP-PLYP-D3(BJ) 5.4% on 14, CCSD(T) 1.2% on 14.", "On 16 measured thresholds of dissociative ionisation (of halomethanes, three hydrides and three carbonyls), ωB97M-V is off by a mean of 0.25 eV (2.1%), which passes the limit of 3% that was set beforehand, as do its trends. It had no case like this one, so this counts as unchecked.", "Vertical affinities and the other thresholds have no check of their own."], "check_of_the_search": "120 of these molecules, of up to 25 atoms, were drawn at random and calculated again from other starts, with twice the search. Of 63 main-group ones, 59 kept their ionisation energies and adiabatic affinity within 0.05 eV (about 0.5% of an ionisation energy), and in 1 a value changed by over 0.2 eV or only one search found the ion. Of 57 with a transition metal, 54 kept their ionisation energies and adiabatic affinity within 0.05 eV (about 0.5% of an ionisation energy), and in none a value changed by over 0.2 eV or only one search found the ion.", "check_in_a_second_code": "Psi4 1.11 repeated ωB97M-V's single points for 56 small molecules drawn at random, from its own first guess and with no search for the electronic state. Of 99 adiabatic ionisation energies and affinities, 88 agree within 0.02 eV (about 0.2% of an ionisation energy, or 1% of an affinity), and 9 differ by over 0.1 eV. In 8 of those Psi4's total energies are the higher, as they would be if it stopped in a higher state. The median difference is 0.3 meV. ", "doubts": ["Some of these results are doubtful; see the notes after them."], "ionisation": {"vertical_ionisation_energy": {"eV": {"ωB97M-V": 11.28, "PBE0-D3(BJ)": 11.14, "r²SCAN-D4": 10.91, "B2GP-PLYP-D3(BJ)": 11.15, "CCSD(T)": 11.25}, "agreement": "They agree on its sign, and span 0.37 eV (3% of ωB97M-V's).", "of_which_eV": {"spin–orbit": 0.0}}, "adiabatic_ionisation_energy": {"eV": {"ωB97M-V": 10.31, "PBE0-D3(BJ)": 10.19, "r²SCAN-D4": 10.02, "B2GP-PLYP-D3(BJ)": 10.22, "CCSD(T)": 10.33}, "agreement": "They agree on its sign, and span 0.31 eV (3% of ωB97M-V's).", "of_which_eV": {"zero-point": -0.06, "spin–orbit": 0.0}}, "the_ion's_relaxation_from_the_neutral's_structure_in_ωB97M-V_eV": -0.91, "the_orbital_that_is_emptied_in_ωB97M-V": {"percent_on": {"C 2p": 64, "Ti 3d": 21, "H 1s": 4}, "rms_radius_Å": 1.3, "without_that_electron_it_is_a": "doublet"}}, "attachment": {"vertical_electron_affinity": {"eV": {"ωB97M-V": 0.56, "PBE0-D3(BJ)": 0.46, "r²SCAN-D4": 0.31, "B2GP-PLYP-D3(BJ)": 0.44, "CCSD(T)": 0.48}, "agreement": "They agree on its sign, and span 0.25 eV (45% of ωB97M-V's).", "of_which_eV": {"spin–orbit": 0.0}}, "adiabatic_electron_affinity": {"eV": {"ωB97M-V": 1.38, "PBE0-D3(BJ)": 1.21, "r²SCAN-D4": 0.86, "B2GP-PLYP-D3(BJ)": 1.25, "CCSD(T)": 1.28}, "agreement": "They agree on its sign, and span 0.52 eV (38% of ωB97M-V's).", "of_which_eV": {"zero-point": 0.08, "spin–orbit": 0.0}}, "anion's_vertical_detachment_energy": {"eV": {"ωB97M-V": 2.11, "PBE0-D3(BJ)": 1.97, "r²SCAN-D4": 1.52, "B2GP-PLYP-D3(BJ)": 1.96, "CCSD(T)": 2.0}, "agreement": "They agree on its sign, and span 0.59 eV (28% of ωB97M-V's).", "of_which_eV": {"spin–orbit": 0.0}}, "the_ion's_relaxation_from_the_neutral's_structure_in_ωB97M-V_eV": -0.75, "the_extra_electron's_orbital_in_the_relaxed_anion_in_ωB97M-V": {"percent_on": {"Ti 3d": 79, "F 2p": 9, "beyond the free atoms' filled and partly filled shells": 9}, "rms_radius_Å": 1.1, "without_that_electron_it_is_a": "singlet"}}, "breaking": {"a_threshold_is": "The least energy that an electron has to bring, for two parts at rest in their lowest forms. An ion can appear later than that, since no barrier or rate of breaking is calculated, and attachment happens only at the molecule's resonances, which aren't calculated either. A negative threshold means that the step gives out energy. To break a bond into neutrals or an ion pair, an electron usually has to excite the molecule first, which can take several eV more than the energy given. Only the breaks that are listed were calculated, and another, such as one within a ligand or the loss of H2 or HX, may need less.", "breaks": [{"parts": [{"species": "TiF3", "name": "titanium trifluoride", "spins": {"TiF3": "doublet", "TiF3⁺": "singlet", "TiF3⁻": "singlet"}, "in_ωB97M-V_eV": {"adiabatic ionisation energy": 9.47, "adiabatic electron affinity": 1.07}}, {"species": "CH3", "name": "methyl radical", "spins": {"CH3": "doublet", "CH3⁺": "singlet", "CH3⁻": "singlet"}, "in_ωB97M-V_eV": {"adiabatic ionisation energy": 9.74, "adiabatic electron affinity": 0.05}}], "thresholds": [{"bond dissociation energy at 0 K": "TiMeF3 → TiF3 + CH3", "eV": {"ωB97M-V": 2.38, "PBE0-D3(BJ)": 2.4, "r²SCAN-D4": 2.53, "B2GP-PLYP-D3(BJ)": 2.43, "CCSD(T)": 2.51}, "agreement": "They agree on its sign, and span 0.15 eV (6% of ωB97M-V's).", "of_which_eV": {"zero-point": -0.17, "spin–orbit": 0.0}}, {"dissociative ionisation": "e⁻ + TiMeF3 → TiF3⁺ + CH3 + 2 e⁻", "eV": {"ωB97M-V": 11.85, "PBE0-D3(BJ)": 11.77, "r²SCAN-D4": 11.58, "B2GP-PLYP-D3(BJ)": 11.78, "CCSD(T)": 11.91}, "agreement": "They agree on its sign, and span 0.33 eV (3% of ωB97M-V's).", "of_which_eV": {"zero-point": -0.13, "spin–orbit": 0.0}, "dissociation_energy_of_TiMeF3⁺_into_these_in_ωB97M-V_eV": 1.54}, {"dissociative ionisation": "e⁻ + TiMeF3 → TiF3 + CH3⁺ + 2 e⁻", "eV": {"ωB97M-V": 12.12, "PBE0-D3(BJ)": 12.39, "r²SCAN-D4": 12.68, "B2GP-PLYP-D3(BJ)": 12.2, "CCSD(T)": 12.32}, "agreement": "They agree on its sign, and span 0.56 eV (5% of ωB97M-V's).", "of_which_eV": {"zero-point": -0.13, "spin–orbit": 0.0}, "dissociation_energy_of_TiMeF3⁺_into_these_in_ωB97M-V_eV": 1.8}, {"dissociative attachment": "e⁻ + TiMeF3 → TiF3⁻ + CH3", "eV": {"ωB97M-V": 1.31, "PBE0-D3(BJ)": 1.51, "r²SCAN-D4": 1.67, "B2GP-PLYP-D3(BJ)": 1.51, "CCSD(T)": 1.53}, "agreement": "They agree on its sign, and span 0.36 eV (27% of ωB97M-V's).", "of_which_eV": {"zero-point": -0.21, "spin–orbit": 0.0}, "dissociation_energy_of_TiMeF3⁻_into_these_in_ωB97M-V_eV": 2.7}, {"dissociative attachment": "e⁻ + TiMeF3 → TiF3 + CH3⁻", "eV": {"ωB97M-V": 2.33, "PBE0-D3(BJ)": 2.48, "r²SCAN-D4": 2.66, "B2GP-PLYP-D3(BJ)": 2.48, "CCSD(T)": 2.46}, "agreement": "They agree on its sign, and span 0.33 eV (14% of ωB97M-V's).", "of_which_eV": {"zero-point": -0.2, "spin–orbit": 0.0}, "dissociation_energy_of_TiMeF3⁻_into_these_in_ωB97M-V_eV": 3.71}, {"ion pair": "e⁻ + TiMeF3 → TiF3⁻ + CH3⁺ + e⁻", "eV": {"ωB97M-V": 11.05, "PBE0-D3(BJ)": 11.51, "r²SCAN-D4": 11.82, "B2GP-PLYP-D3(BJ)": 11.29, "CCSD(T)": 11.34}, "agreement": "They agree on its sign, and span 0.77 eV (7% of ωB97M-V's).", "of_which_eV": {"zero-point": -0.17, "spin–orbit": 0.0}}]}, {"parts": [{"species": "TiMeF2", "name": "difluoro(methyl)titanium", "spins": {"TiMeF2": "doublet", "TiMeF2⁺": "singlet", "TiMeF2⁻": "triplet"}, "in_ωB97M-V_eV": {"adiabatic ionisation energy": 8.43, "adiabatic electron affinity": 0.85}}, {"species": "F", "name": "fluorine atom", "spins": {"F": "doublet", "F⁺": "triplet", "F⁻": "singlet"}, "in_ωB97M-V_eV": {"adiabatic ionisation energy": 17.43, "adiabatic electron affinity": 3.34}}], "thresholds": [{"bond dissociation energy at 0 K": "TiMeF3 → TiMeF2 + F", "eV": {"ωB97M-V": 5.9, "PBE0-D3(BJ)": 5.9, "r²SCAN-D4": 6.29, "B2GP-PLYP-D3(BJ)": 6.03, "CCSD(T)": 6.11}, "agreement": "They agree on its sign, and span 0.39 eV (7% of ωB97M-V's).", "of_which_eV": {"zero-point": -0.11, "spin–orbit": 0.0}}, {"dissociative ionisation": "e⁻ + TiMeF3 → TiMeF2⁺ + F + 2 e⁻", "eV": {"ωB97M-V": 14.33, "PBE0-D3(BJ)": 14.23, "r²SCAN-D4": 14.35, "B2GP-PLYP-D3(BJ)": 14.39, "CCSD(T)": 14.47}, "agreement": "They agree on its sign, and span 0.24 eV (2% of ωB97M-V's).", "of_which_eV": {"zero-point": -0.08, "spin–orbit": 0.0}, "dissociation_energy_of_TiMeF3⁺_into_these_in_ωB97M-V_eV": 4.02}, {"dissociative ionisation": "e⁻ + TiMeF3 → TiMeF2 + F⁺ + 2 e⁻", "eV": {"ωB97M-V": 23.33, "PBE0-D3(BJ)": 23.33, "r²SCAN-D4": 23.81, "B2GP-PLYP-D3(BJ)": 23.4, "CCSD(T)": 23.43}, "agreement": "They agree on its sign, and span 0.48 eV (2% of ωB97M-V's).", "of_which_eV": {"zero-point": -0.11, "spin–orbit": 0.0}, "dissociation_energy_of_TiMeF3⁺_into_these_in_ωB97M-V_eV": 13.02}, {"dissociative attachment": "e⁻ + TiMeF3 → TiMeF2⁻ + F", "eV": {"ωB97M-V": 5.05, "PBE0-D3(BJ)": 5.04, "r²SCAN-D4": 5.56, "B2GP-PLYP-D3(BJ)": 5.22, "CCSD(T)": 5.31}, "agreement": "They agree on its sign, and span 0.52 eV (10% of ωB97M-V's).", "of_which_eV": {"zero-point": -0.16, "spin–orbit": 0.0}, "dissociation_energy_of_TiMeF3⁻_into_these_in_ωB97M-V_eV": 6.43}, {"dissociative attachment": "e⁻ + TiMeF3 → TiMeF2 + F⁻", "eV": {"ωB97M-V": 2.56, "PBE0-D3(BJ)": 2.68, "r²SCAN-D4": 3.0, "B2GP-PLYP-D3(BJ)": 2.67, "CCSD(T)": 2.77}, "agreement": "They agree on its sign, and span 0.44 eV (17% of ωB97M-V's).", "of_which_eV": {"zero-point": -0.11, "spin–orbit": 0.0}, "dissociation_energy_of_TiMeF3⁻_into_these_in_ωB97M-V_eV": 3.95}, {"ion pair": "e⁻ + TiMeF3 → TiMeF2⁺ + F⁻ + e⁻", "eV": {"ωB97M-V": 10.99, "PBE0-D3(BJ)": 11.01, "r²SCAN-D4": 11.07, "B2GP-PLYP-D3(BJ)": 11.03, "CCSD(T)": 11.13}, "agreement": "They agree on its sign, and span 0.14 eV (1% of ωB97M-V's).", "of_which_eV": {"zero-point": -0.08, "spin–orbit": 0.0}}]}], "notes": ["In ωB97M-V the lowest dissociative ionisation here is e⁻ + TiMeF3 → TiF3⁺ + CH3 + 2 e⁻, at 11.85 eV. It's the lowest in the other methods too.", "In ωB97M-V the lowest dissociative attachment here is e⁻ + TiMeF3 → TiF3⁻ + CH3, at 1.31 eV. It's the lowest in the other methods too."]}, "structures": [{"species": "TiMeF3", "spin": "singlet", "starts_relaxed": {"by the learned potential": 16, "by DFT": 5}, "in_ωB97X-D3(BJ)": {"parts": [{"part": "Ti", "count": 1, "Hirshfeld_charge_e": 0.74}, {"part": "Me", "count": 1, "distances_Å": {"Ti–C": 2.034}, "Hirshfeld_charge_e": -0.06}, {"part": "F", "count": 3, "distances_Å": {"Ti–F": 1.755}, "Hirshfeld_charge_e": -0.23}], "angles_degrees": {"C–Ti–F": [106], "F–Ti–F": [113]}, "zero_point_energy_eV": 1.148, "harmonic_wavenumbers_cm⁻¹": "124 168 170 197 201 202 571 573 586 720 802 802 1205 1427 1427 3047 3150 3151", "atoms_Å": "Ti 0.000 0.000 0.000; C 0.336 0.302 -1.983; H -0.614 0.525 -2.478; H 1.024 1.142 -2.108; H 0.774 -0.603 -2.414; F -0.706 1.489 0.602; F 1.569 -0.340 0.708; F -1.099 -1.364 0.099"}}, {"species": "TiMeF3⁺", "spin": "doublet", "⟨S²⟩_in_ωB97M-V": 0.75, "starts_relaxed": {"by the learned potential": 20, "by DFT": 8}, "in_ωB97X-D3(BJ)": {"parts": [{"part": "Ti", "count": 1, "Hirshfeld_charge_e": 0.97, "Hirshfeld_spin": 0.27}, {"part": "Me", "count": 1, "distances_Å": {"Ti–C": 2.357}, "Hirshfeld_charge_e": 0.43, "Hirshfeld_spin": 0.74}, {"part": "F", "count": 3, "distances_Å": {"Ti–F": 1.707}, "Hirshfeld_charge_e": -0.13, "Hirshfeld_spin": 0.0}], "angles_degrees": {"C–Ti–F": [103, 104], "F–Ti–F": [115]}, "zero_point_energy_eV": 1.088, "harmonic_wavenumbers_cm⁻¹": "47 84 88 139 206 208 280 284 327 793 887 888 1083 1386 1387 3039 3214 3215", "atoms_Å": "Ti 0.000 0.000 0.000; C 0.388 0.361 -2.297; H -0.642 0.624 -2.546; H 1.119 1.161 -2.159; H 0.743 -0.649 -2.511; F -0.744 1.451 0.504; F 1.570 -0.252 0.619; F -1.012 -1.374 0.027"}}, {"species": "TiMeF3⁻", "spin": "doublet", "⟨S²⟩_in_ωB97M-V": 0.75, "starts_relaxed": {"by the learned potential": 20, "by DFT": 8}, "in_ωB97X-D3(BJ)": {"parts": [{"part": "Ti", "count": 1, "Hirshfeld_charge_e": 0.42, "Hirshfeld_spin": 0.91}, {"part": "Me", "count": 1, "distances_Å": {"Ti–C": 2.165}, "Hirshfeld_charge_e": -0.34, "Hirshfeld_spin": 0.02}, {"part": "F", "count": 1, "distances_Å": {"Ti–F": 1.882}, "Hirshfeld_charge_e": -0.37, "Hirshfeld_spin": 0.03}, {"part": "F", "count": 2, "distances_Å": {"Ti–F": 1.861}, "Hirshfeld_charge_e": -0.35, "Hirshfeld_spin": 0.02}], "angles_degrees": {"C–Ti–F": [102, 115], "F–Ti–F": [106, 126]}, "zero_point_energy_eV": 1.072, "harmonic_wavenumbers_cm⁻¹": "92 115 131 146 171 183 479 491 524 567 590 636 1145 1449 1454 2994 3061 3074", "atoms_Å": "Ti 0.000 0.000 0.000; C 0.384 0.278 -2.112; H -0.544 0.517 -2.649; H 1.083 1.111 -2.274; H 0.819 -0.614 -2.586; F -0.756 1.489 0.866; F 1.718 -0.190 0.691; F -1.318 -1.314 -0.005"}}], "notes_on_the_results": {"doubts": ["In the reference determinant of CCSD(T), TiF3⁻ is a mixture of spins (⟨S²⟩ is 0.57, against 0.00 for a pure singlet), which makes CCSD(T) less sure.", "The singlet of TiMeF2⁻ lies too close to its triplet to be sure of its spin."]}, "run_times": ["search over shapes, conformers and spins, with the learned potential OrbMol-v2, 2 runs (7 to 8 atoms): 11 to 17 s each on 4 vCPUs (AMD EPYC).", "ωB97X-D3(BJ) relaxations of a neutral species, with its vibrations, and its single points in four functionals and with spin–orbit coupling, and its ions at that structure, its Hartree–Fock orbitals and its dipole in small fields, in PySCF, 5 runs (1 to 8 atoms): 14 to 667 s each on 4 vCPUs (AMD EPYC).", "CCSD(T) in a quadruple-zeta basis, in PySCF, 18 runs (4 to 8 atoms): 42 to 1,199 s each on 16 vCPUs (AMD EPYC, Intel Xeon).", "search over the ions' shapes, conformers and spins, with the learned potential OrbMol-v2, 4 runs (4 to 8 atoms): 17 to 38 s each on 4 vCPUs (AMD EPYC).", "ωB97X-D3(BJ) relaxations of a cation, with its vibrations, and its single points in four functionals and with spin–orbit coupling, in PySCF, 5 runs (1 to 8 atoms): 10 to 871 s each on 4 vCPUs (AMD EPYC).", "ωB97X-D3(BJ) relaxations of an anion, with its vibrations, and its single points in four functionals and with spin–orbit coupling, in PySCF, 5 runs (1 to 8 atoms): 13 to 1,258 s each on 4 vCPUs (AMD EPYC).", "CCSD(T) in a quadruple-zeta basis, in PySCF, 6 runs (1 to 4 atoms): 7 to 14 s each on 4 vCPUs (AMD EPYC)."]}